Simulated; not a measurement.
{"formula": "NaLi3Ru2O6", "space_group": "C2/m", "property": "Mössbauer parameters", "of": {"nucleus": "99Ru"}, "method": {"name": "r²SCAN", "program": "dft", "known_error": "In our tests its isomer shifts missed 11 measured ones by 0.06 mm/s on average, of a range of 1.9."}, "notes": ["The parameters are for atoms at rest. Velocities are for the γ ray of 89.4 keV. The coupling is eQVzz, for the excited level's tabulated quadrupole moment Q of +231 mb (Stone, IAEA, INDC(NDS)-0833, 2021).", "The hyperfine field rests on the calculated magnetic order, leaves out its orbital and dipolar parts, which can be as large, and isn't given as a value. In our tests on two oxides, with parallel spins, it was 0.9 and 2.9 times the measured one.", "The isomer shift is against Ru metal, from the density at the nucleus by a straight line that is fitted to the measured shifts of 11 sites. Four of those are complex ions, which we calculated in salts of our own choice. We haven't compared this nucleus's calculated couplings with measured ones.", "The gradients are those of the magnetic state, whose order, uneven filling of the orbitals or slight distortion can give a site a gradient or an asymmetry that the structure's symmetry forbids.", "The gradient at Ru depends on how its open d shell is filled, which spin–orbit coupling, left out here, can change. In our tests on four salts of Fe with nearly degenerate d orbitals, the splittings were mostly 1.6 to 3 times too large.", "The remaining notes are on the crystal's structure and ground state.", "Without a U, r²SCAN can turn an insulating oxide or halide with moments into a metal.", "r²SCAN can give a metal moments that are too large, or that the real one lacks, and can choose the wrong order."], "caution": "The crystal's structure or ground state is in some doubt; see the notes after the results.", "structure": {"cell": {"a": 5.041, "b": 8.952, "c": 5.311, "beta": 109.18}, "sites": [["Na", "2a", 0, 0, 0], ["Li", "2d", 0, 0.5, 0.5], ["Li", "4g", 0, 0.3366, 0], ["Ru", "4h", 0, 0.1713, 0.5], ["O", "4i", 0.2366, 0, 0.7094], ["O", "8j", 0.2552, 0.1779, 0.2668]], "relaxed_in": "r²SCAN", "starting_structure": "a calculated one, made by putting other elements into a structure from the Materials Project or the Crystallography Open Database and relaxing it with the learned potential PET-OMat"}, "values": {"sites": {"Ru": {"isomer_shift_mm_per_s": -0.28, "quadrupole_coupling_mm_per_s": -0.43, "Vzz_1e21_V_per_m2": -5.5, "asymmetry": 0.26, "Vzz_axis": "at 71° to its shortest bond (to O)", "contact_hyperfine_field_T": null}}}, "ground_state": {"method": "r²SCAN", "program": "dft", "energy_above_hull_meV_per_atom": 17, "magnetic_order": "antiferromagnetic", "kind_of_order_is_decided_in_this_method": false}, "notes_on_the_results": {"notes": ["At Ru the calculation gives a contact hyperfine field of size 29.0 T.", "By Löwdin's projections, Ru's d orbitals hold 6.27 electrons, and dxy + dx²−y² − (dxz + dyz)/2 − dz² is −0.28, with z along the axis of Vzz. These counts move charge from anions to cations, so they compare only between sites with like neighbours, and to about 0.03 electron. A positive imbalance makes Vzz more positive, but uneven p orbitals, which aren't counted, often outweigh it.", "The remaining notes are on the crystal's structure and ground state.", "The magnetic order is undecided, since the lowest states are too close to rank with confidence.", "The ground state leaves out spin–orbit coupling, which is strong on Ru, and can change or remove the moments, and with them the order and any gap."]}, "run_times": {"this_property": ["r²SCAN single point with electric field gradients, 2 runs (24 atoms, spin-polarised): 29 s (432 k-points) and 3.6 min (1,014 k-points) on 16 vCPUs.", "r²SCAN single point (24 atoms, 432 k-points, spin-polarised): 2.3 min on 16 vCPUs (Intel Xeon).", "Together these used 1.7 vCPU-hours."]}}